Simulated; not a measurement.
{"material": "amorphous Nb₀.₅Sc₀.₅O₁.₂₂N₀.₅₂ on GaN", "family": "amorphous insulators on GaN and silicon carbide", "design": {"channel": "GaN", "host": "Sc", "guest": "Nb", "share": 0.5, "nitrogen": 0.3}, "what": "one periodic stack of amorphous Nb₀.₅Sc₀.₅O₁.₂₂N₀.₅₂ and GaN(0001), with two interfaces", "formula": "Ga120Nb21Sc21H18N144O57", "method": "Quenched from the melt with the learned potential PET-MAD, and partly relaxed in r²SCAN with the channel's inner planes held. The barriers use this stack's line-up, HSE06 edges for the channel, and dielectric-dependent PBE0 edges for the vibrating glass. The channel is two mirrored halves, whose backs are capped with hydrogen and face each other across a gap.", "check_against_measurements": {"summary": "Barriers for holes were compared with 18 photoemission values from three groups, mostly of simple oxides on GaN. A change of insulator within one group's values was 0.63 eV off, against 1.03 eV for predicting no change, but among the metal oxides alone it was hardly better than predicting no change. Barriers for electrons failed the same check (1.6 eV off, no better than no change), and oxynitrides, the interface's own dipole and the other properties are unchecked.", "properties": {"barrier for holes": {"bar": "missed, with an error in a change of 0.63 eV, where 0.5 was allowed and predicting no change gives 1.03", "least_change_taken_as_resolved": "0.65 eV"}}, "failed": {"barrier for electrons": "an error in a change of 1.63 eV, against a bar of 0.50 and 1.60 for predicting no change"}}, "caveats": ["The hybrid's gaps of these glasses can miss those of real films by about 2 eV either way. Silica's is 9.9 eV against a measured 8.9 (Afanas'ev and Stesmans, 2000), and MgO's barriers on GaN are 2.3 eV for holes and 0.1 for electrons, against a measured 1.2 and 2.8 (Supardan and colleagues, 2019)."], "caution": "Some of these results are doubtful; see the notes after them.", "quench_ps": 13.8, "barriers_ev": {"electrons": 0.47, "holes": 0.038}, "r2scan_gap_at_one_k_point_ev": 2.399, "largest_force_left_ev_angstrom": 0.067, "structure_from_learned_potential": {"lattice_angstrom": [[9.567, 5.524, 0.0], [-9.567, 5.524, 0.0], [0.0, 0.0, 47.067]], "sites_fractional": [["Ga", 0.0004, 0.501, 0.5946], ["Ga", 0.1683, 0.8328, 0.5977], ["Ga", 0.9985, 0.9967, 0.5946], ["Ga", 0.1647, 0.3342, 0.5932], ["Ga", 0.3343, 0.6673, 0.5972], ["Ga", 0.3328, 0.1659, 0.5957], ["Ga", 0.5002, 0.5023, 0.5937], ["Ga", 0.6662, 0.8328, 0.5973], ["Ga", 0.4989, 0.0016, 0.5985], ["Ga", 0.6617, 0.3303, 0.5974], ["Ga", 0.836, 0.6649, 0.5966], ["Ga", 0.8293, 0.1638, 0.5956], ["N", 0.1684, 0.6677, 0.5827], ["N", 0.3338, 0.9995, 0.5831], ["N", 0.1652, 0.1653, 0.582], ["N", 0.3326, 0.5022, 0.5816], ["N", 0.5003, 0.8353, 0.5839], ["N", 0.4983, 0.3323, 0.582], ["N", 0.6706, 0.6698, 0.5824], ["N", 0.8317, 0.9974, 0.5822], ["N", 0.6621, 0.1652, 0.5828], ["N", 0.8304, 0.4964, 0.5825], ["N", 0.0018, 0.8312, 0.5826], ["N", 0.9964, 0.3321, 0.5815], ["Ga", 0.1674, 0.6672, 0.5412], ["Ga", 0.3338, 0.9995, 0.5415], ["Ga", 0.1668, 0.1661, 0.5405], ["Ga", 0.3335, 0.501, 0.5404], ["Ga", 0.5003, 0.8341, 0.5418], ["Ga", 0.5002, 0.3327, 0.5408], ["Ga", 0.668, 0.668, 0.541], ["Ga", 0.8327, 0.9994, 0.5409], ["Ga", 0.6654, 0.1663, 0.5414], ["Ga", 0.8324, 0.4992, 0.5411], ["Ga", 0.0004, 0.8325, 0.5411], ["Ga", 0.9991, 0.3331, 0.5404], ["N", 0.0, 0.5, 0.5273], ["N", 0.1667, 0.8333, 0.5273], ["N", 0.0, 0.0, 0.5273], ["N", 0.1667, 0.3333, 0.5273], ["N", 0.3333, 0.6667, 0.5273], ["N", 0.3333, 0.1667, 0.5273], ["N", 0.5, 0.5, 0.5273], ["N", 0.6667, 0.8333, 0.5273], ["N", 0.5, 0.0, 0.5273], ["N", 0.6667, 0.3333, 0.5273], ["N", 0.8333, 0.6667, 0.5273], ["N", 0.8333, 0.1667, 0.5273], ["Ga", 0.0, 0.5, 0.4858], ["Ga", 0.1667, 0.8333, 0.4858], ["Ga", 0.0, 0.0, 0.4858], ["Ga", 0.1667, 0.3333, 0.4858], ["Ga", 0.3333, 0.6667, 0.4858], ["Ga", 0.3333, 0.1667, 0.4858], ["Ga", 0.5, 0.5, 0.4858], ["Ga", 0.6667, 0.8333, 0.4858], ["Ga", 0.5, 0.0, 0.4858], ["Ga", 0.6667, 0.3333, 0.4858], ["Ga", 0.8333, 0.6667, 0.4858], ["Ga", 0.8333, 0.1667, 0.4858], ["N", 0.1667, 0.6667, 0.4722], ["N", 0.3333, 1.0, 0.4722], ["N", 0.1667, 0.1667, 0.4722], ["N", 0.3333, 0.5, 0.4722], ["N", 0.5, 0.8333, 0.4722], ["N", 0.5, 0.3333, 0.4722], ["N", 0.6667, 0.6667, 0.4722], ["N", 0.8333, 1.0, 0.4722], ["N", 0.6667, 0.1667, 0.4722], ["N", 0.8333, 0.5, 0.4722], ["N", 0.0, 0.8333, 0.4722], ["N", 1.0, 0.3333, 0.4722], ["Ga", 0.1667, 0.6667, 0.4306], ["Ga", 0.3333, 1.0, 0.4306], ["Ga", 0.1667, 0.1667, 0.4306], ["Ga", 0.3333, 0.5, 0.4306], ["Ga", 0.5, 0.8333, 0.4306], ["Ga", 0.5, 0.3333, 0.4306], ["Ga", 0.6667, 0.6667, 0.4306], ["Ga", 0.8333, 1.0, 0.4306], ["Ga", 0.6667, 0.1667, 0.4306], ["Ga", 0.8333, 0.5, 0.4306], ["Ga", 0.0, 0.8333, 0.4306], ["Ga", 1.0, 0.3333, 0.4306], ["N", 0.0, 0.5, 0.417], ["N", 0.1667, 0.8333, 0.417], ["N", 0.0, 0.0, 0.417], ["N", 0.1667, 0.3333, 0.417], ["N", 0.3333, 0.6667, 0.417], ["N", 0.3333, 0.1667, 0.417], ["N", 0.5, 0.5, 0.417], ["N", 0.6667, 0.8333, 0.417], ["N", 0.5, 0.0, 0.417], ["N", 0.6667, 0.3333, 0.417], ["N", 0.8333, 0.6667, 0.417], ["N", 0.8333, 0.1667, 0.417], ["Ga", 0.0, 0.5, 0.3754], ["Ga", 0.1667, 0.8333, 0.3754], ["Ga", 0.0, 0.0, 0.3754], ["Ga", 0.1667, 0.3333, 0.3754], ["Ga", 0.3333, 0.6667, 0.3754], ["Ga", 0.3333, 0.1667, 0.3754], ["Ga", 0.5, 0.5, 0.3754], ["Ga", 0.6667, 0.8333, 0.3754], ["Ga", 0.5, 0.0, 0.3754], ["Ga", 0.6667, 0.3333, 0.3754], ["Ga", 0.8333, 0.6667, 0.3754], ["Ga", 0.8333, 0.1667, 0.3754], ["N", 0.1667, 0.6667, 0.3618], ["N", 0.3333, 1.0, 0.3618], ["N", 0.1667, 0.1667, 0.3618], ["N", 0.3333, 0.5, 0.3618], ["N", 0.5, 0.8333, 0.3618], ["N", 0.5, 0.3333, 0.3618], ["N", 0.6667, 0.6667, 0.3618], ["N", 0.8333, 1.0, 0.3618], ["N", 0.6667, 0.1667, 0.3618], ["N", 0.8333, 0.5, 0.3618], ["N", 0.0, 0.8333, 0.3618], ["N", 1.0, 0.3333, 0.3618], ["H", 0.3333, 1.0, 0.3401], ["H", 0.1667, 0.1667, 0.3401], ["H", 0.3333, 0.5, 0.3401], ["H", 0.5, 0.8333, 0.3401], ["H", 0.6667, 0.6667, 0.3401], ["H", 0.6667, 0.1667, 0.3401], ["H", 0.8333, 0.5, 0.3401], ["H", 0.0, 0.8333, 0.3401], ["H", 1.0, 0.3333, 0.3401], ["Ga", 0.0055, 0.5004, 0.9985], ["Ga", 0.1751, 0.8352, 0.0001], ["Ga", 0.0057, 0.0036, 0.9983], ["Ga", 0.169, 0.3344, 0.9987], ["Ga", 0.3395, 0.6684, 0.0005], ["Ga", 0.3354, 0.1652, 0.0009], ["Ga", 0.5007, 0.4974, 0.9995], ["Ga", 0.6708, 0.8362, 0.999], ["Ga", 0.5057, 0.002, 0.0006], ["Ga", 0.6684, 0.335, 0.0003], ["Ga", 0.837, 0.6679, 0.0076], ["Ga", 0.837, 0.1684, 0.9989], ["N", 0.1697, 0.6664, 0.0133], ["N", 0.3382, 0.0008, 0.0145], ["N", 0.1692, 0.1684, 0.0134], ["N", 0.3365, 0.4994, 0.0133], ["N", 0.5054, 0.8344, 0.0144], ["N", 0.5022, 0.3337, 0.0135], ["N", 0.6683, 0.6667, 0.0134], ["N", 0.8384, 0.0007, 0.0128], ["N", 0.6713, 0.1708, 0.0135], ["N", 0.8382, 0.5008, 0.0136], ["N", 0.0058, 0.8359, 0.0127], ["N", 0.0023, 0.3341, 0.0135], ["Ga", 0.1668, 0.6662, 0.0549], ["Ga", 0.3346, 0.0003, 0.0555], ["Ga", 0.1669, 0.1674, 0.0548], ["Ga", 0.3331, 0.4994, 0.0549], ["Ga", 0.5005, 0.8334, 0.0553], ["Ga", 0.5001, 0.3333, 0.0551], ["Ga", 0.6648, 0.667, 0.0558], ["Ga", 0.834, 0.0005, 0.0545], ["Ga", 0.6675, 0.1668, 0.055], ["Ga", 0.8343, 0.498, 0.0559], ["Ga", 0.003, 0.8364, 0.0557], ["Ga", 0.0005, 0.333, 0.0547], ["N", 0.0, 0.5, 0.0688], ["N", 0.1667, 0.8333, 0.0688], ["N", 0.0, 0.0, 0.0688], ["N", 0.1667, 0.3333, 0.0688], ["N", 0.3333, 0.6667, 0.0688], ["N", 0.3333, 0.1667, 0.0688], ["N", 0.5, 0.5, 0.0688], ["N", 0.6667, 0.8333, 0.0688], ["N", 0.5, 0.0, 0.0688], ["N", 0.6667, 0.3333, 0.0688], ["N", 0.8333, 0.6667, 0.0688], ["N", 0.8333, 0.1667, 0.0688], ["Ga", 0.0, 0.5, 0.1104], ["Ga", 0.1667, 0.8333, 0.1104], ["Ga", 0.0, 0.0, 0.1104], ["Ga", 0.1667, 0.3333, 0.1104], ["Ga", 0.3333, 0.6667, 0.1104], ["Ga", 0.3333, 0.1667, 0.1104], ["Ga", 0.5, 0.5, 0.1104], ["Ga", 0.6667, 0.8333, 0.1104], ["Ga", 0.5, 0.0, 0.1104], ["Ga", 0.6667, 0.3333, 0.1104], ["Ga", 0.8333, 0.6667, 0.1104], ["Ga", 0.8333, 0.1667, 0.1104], ["N", 0.1667, 0.6667, 0.124], ["N", 0.3333, 1.0, 0.124], ["N", 0.1667, 0.1667, 0.124], ["N", 0.3333, 0.5, 0.124], ["N", 0.5, 0.8333, 0.124], ["N", 0.5, 0.3333, 0.124], ["N", 0.6667, 0.6667, 0.124], ["N", 0.8333, 1.0, 0.124], ["N", 0.6667, 0.1667, 0.124], ["N", 0.8333, 0.5, 0.124], ["N", 0.0, 0.8333, 0.124], ["N", 1.0, 0.3333, 0.124], ["Ga", 0.1667, 0.6667, 0.1655], ["Ga", 0.3333, 1.0, 0.1655], ["Ga", 0.1667, 0.1667, 0.1655], ["Ga", 0.3333, 0.5, 0.1655], ["Ga", 0.5, 0.8333, 0.1655], ["Ga", 0.5, 0.3333, 0.1655], ["Ga", 0.6667, 0.6667, 0.1655], ["Ga", 0.8333, 1.0, 0.1655], ["Ga", 0.6667, 0.1667, 0.1655], ["Ga", 0.8333, 0.5, 0.1655], ["Ga", 0.0, 0.8333, 0.1655], ["Ga", 1.0, 0.3333, 0.1655], ["N", 0.0, 0.5, 0.1791], ["N", 0.1667, 0.8333, 0.1791], ["N", 0.0, 0.0, 0.1791], ["N", 0.1667, 0.3333, 0.1791], ["N", 0.3333, 0.6667, 0.1791], ["N", 0.3333, 0.1667, 0.1791], ["N", 0.5, 0.5, 0.1791], ["N", 0.6667, 0.8333, 0.1791], ["N", 0.5, 0.0, 0.1791], ["N", 0.6667, 0.3333, 0.1791], ["N", 0.8333, 0.6667, 0.1791], ["N", 0.8333, 0.1667, 0.1791], ["Ga", 0.0, 0.5, 0.2207], ["Ga", 0.1667, 0.8333, 0.2207], ["Ga", 0.0, 0.0, 0.2207], ["Ga", 0.1667, 0.3333, 0.2207], ["Ga", 0.3333, 0.6667, 0.2207], ["Ga", 0.3333, 0.1667, 0.2207], ["Ga", 0.5, 0.5, 0.2207], ["Ga", 0.6667, 0.8333, 0.2207], ["Ga", 0.5, 0.0, 0.2207], ["Ga", 0.6667, 0.3333, 0.2207], ["Ga", 0.8333, 0.6667, 0.2207], ["Ga", 0.8333, 0.1667, 0.2207], ["N", 0.1667, 0.6667, 0.2343], ["N", 0.3333, 1.0, 0.2343], ["N", 0.1667, 0.1667, 0.2343], ["N", 0.3333, 0.5, 0.2343], ["N", 0.5, 0.8333, 0.2343], ["N", 0.5, 0.3333, 0.2343], ["N", 0.6667, 0.6667, 0.2343], ["N", 0.8333, 1.0, 0.2343], ["N", 0.6667, 0.1667, 0.2343], ["N", 0.8333, 0.5, 0.2343], ["N", 0.0, 0.8333, 0.2343], ["N", 1.0, 0.3333, 0.2343], ["H", 0.3333, 1.0, 0.256], ["H", 0.1667, 0.1667, 0.256], ["H", 0.3333, 0.5, 0.256], ["H", 0.5, 0.8333, 0.256], ["H", 0.6667, 0.6667, 0.256], ["H", 0.6667, 0.1667, 0.256], ["H", 0.8333, 0.5, 0.256], ["H", 0.0, 0.8333, 0.256], ["H", 1.0, 0.3333, 0.256], ["N", 0.7675, 0.3354, 0.7482], ["Sc", 0.5239, 0.1944, 0.6767], ["Nb", 0.7523, 0.8745, 0.8398], ["Nb", 0.5182, 0.7671, 0.744], ["O", 0.6729, 0.6341, 0.9173], ["O", 0.9366, 0.3831, 0.7975], ["O", 0.9681, 0.6401, 0.884], ["O", 0.8378, 0.0011, 0.914], ["Sc", 0.8319, 0.8236, 0.6605], ["Nb", 0.8048, 0.2331, 0.8283], ["O", 0.6699, 0.6596, 0.6788], ["O", 0.9375, 0.2057, 0.729], ["O", 0.0462, 0.8553, 0.9152], ["O", 0.4938, 0.6142, 0.7205], ["O", 0.8468, 0.8392, 0.8685], ["Sc", 0.1657, 0.4984, 0.9354], ["N", 0.8261, 0.158, 0.9586], ["O", 0.0101, 0.3274, 0.68], ["Sc", 0.8183, 0.4638, 0.8664], ["O", 0.1195, 0.8779, 0.7971], ["Nb", 0.3587, 0.8508, 0.9403], ["N", 0.8099, 0.0688, 0.8315], ["Nb", 0.2794, 0.0672, 0.7287], ["O", 0.684, 0.3698, 0.9609], ["O", 0.3612, 0.5496, 0.9088], ["O", 0.078, 0.04, 0.727], ["Sc", 0.1689, 0.5031, 0.6595], ["O", 0.1766, 0.6748, 0.6802], ["O", 0.6517, 0.4584, 0.8455], ["O", 0.3375, 0.6652, 0.637], ["O", 0.1356, 0.6423, 0.7864], ["O", 0.5032, 0.2257, 0.7234], ["O", 0.3971, 0.0827, 0.7648], ["Sc", 0.3282, 0.3338, 0.6547], ["O", 0.2252, 0.7105, 0.8577], ["Sc", 0.1012, 0.5506, 0.8279], ["N", 0.505, 0.5068, 0.6337], ["Sc", 0.7309, 0.6739, 0.7738], ["Nb", 0.3277, 0.8554, 0.6653], ["O", 0.4103, 0.857, 0.8049], ["Nb", 0.1962, 0.0361, 0.9344], ["O", 0.1609, 0.3359, 0.6327], ["Sc", 0.2768, 0.8616, 0.7757], ["N", 0.8203, 0.1548, 0.6352], ["O", 0.8102, 0.8119, 0.743], ["O", 0.2059, 0.8531, 0.9611], ["Nb", 0.6504, 0.4998, 0.6535], ["N", 0.1876, 0.8427, 0.6381], ["Nb", 0.9694, 0.5146, 0.768], ["N", 0.5037, 0.3706, 0.6819], ["N", 0.1895, 0.8828, 0.7378], ["O", 0.0305, 0.0115, 0.9588], ["Nb", 0.1415, 0.7856, 0.8864], ["O", 0.4882, 0.8342, 0.6814], ["O", 0.6087, 0.4645, 0.7514], ["Nb", 0.6848, 0.9966, 0.937], ["Nb", 0.5503, 0.2802, 0.8315], ["Nb", 0.479, 0.4291, 0.7202], ["N", 0.308, 0.2956, 0.7331], ["Nb", 0.9956, 0.8034, 0.8255], ["O", 0.3208, 0.1634, 0.6352], ["Sc", 0.3794, 0.6947, 0.8817], ["O", 0.898, 0.6378, 0.7611], ["O", 0.162, 0.1495, 0.9129], ["N", 0.5528, 0.7048, 0.7802], ["O", 0.9954, 0.9911, 0.6348], ["N", 0.5504, 0.7655, 0.8467], ["Nb", 0.5031, 0.67, 0.9382], ["Nb", 0.4985, 0.1464, 0.8932], ["Sc", 0.986, 0.8111, 0.7296], ["N", 0.513, 0.9825, 0.9608], ["O", 0.7094, 0.1937, 0.6874], ["Sc", 0.0128, 0.1777, 0.9342], ["O", 0.9489, 0.389, 0.851], ["Sc", 0.1338, 0.267, 0.7125], ["O", 0.6574, 0.9469, 0.7349], ["O", 0.2182, 0.6895, 0.9113], ["N", 0.5095, 0.8276, 0.9139], ["Sc", 0.9902, 0.1628, 0.6542], ["O", 0.1601, 0.1761, 0.6778], ["N", 0.3253, 0.0079, 0.6874], ["O", 0.4945, 0.998, 0.6397], ["O", 0.3598, 0.7713, 0.7483], ["O", 0.0015, 0.4925, 0.9593], ["N", 0.3285, 0.979, 0.9087], ["Sc", 0.4926, 0.6638, 0.6659], ["O", 0.651, 0.1428, 0.9128], ["Sc", 0.6685, 0.9994, 0.6613], ["N", 0.675, 0.2349, 0.8559], ["Sc", 0.1633, 0.0025, 0.6593], ["O", 0.1211, 0.8946, 0.8563], ["Nb", 0.6192, 0.443, 0.9306], ["O", 0.5161, 0.5049, 0.9596], ["N", 0.8264, 0.804, 0.8105], ["Sc", 0.8508, 0.9978, 0.7257], ["O", 0.3116, 0.4748, 0.6809], ["O", 0.1582, 0.3389, 0.9597], ["N", 0.8739, 0.4894, 0.6872], ["O", 0.28, 0.5475, 0.8219], ["O", 0.6495, 0.2217, 0.8002], ["Nb", 0.5701, 0.2685, 0.7643], ["Nb", 0.4416, 0.7125, 0.8122], ["O", 0.0358, 0.4822, 0.734], ["Sc", 0.836, 0.3327, 0.6533], ["N", 0.6572, 0.3331, 0.6387], ["Nb", 0.9887, 0.6563, 0.6658], ["N", 0.4827, 0.2895, 0.9102], ["O", 0.4934, 0.322, 0.7954], ["O", 0.6639, 0.8328, 0.6376], ["O", 0.3237, 0.1482, 0.9621], ["N", 0.8439, 0.6557, 0.6375], ["O", 0.9442, 0.6153, 0.8279], ["N", 0.3507, 0.6701, 0.9599], ["N", 0.9921, 0.8121, 0.6848], ["O", 0.7675, 0.4404, 0.9093], ["Nb", 0.8609, 0.3291, 0.7162], ["O", 0.0068, 0.5053, 0.6346], ["Sc", 0.8515, 0.827, 0.9105], ["Sc", 0.841, 0.3364, 0.9357], ["O", 0.0021, 0.3391, 0.9153], ["O", 0.4096, 0.1573, 0.856], ["O", 0.8383, 0.996, 0.6824], ["N", 0.6636, 0.8306, 0.9585]]}, "structure_after_r2scan": {"lattice_angstrom": [[9.567, 5.524, 0.0], [-9.567, 5.524, 0.0], [0.0, 0.0, 47.067]], "sites_fractional": [["Ga", 0.9979, 0.5013, 0.5942], ["Ga", 0.1662, 0.8336, 0.5981], ["Ga", 0.997, 0.9974, 0.5951], ["Ga", 0.1627, 0.3337, 0.5935], ["Ga", 0.3328, 0.6677, 0.5967], ["Ga", 0.3306, 0.166, 0.5965], ["Ga", 0.4975, 0.5016, 0.5942], ["Ga", 0.6641, 0.8331, 0.5972], ["Ga", 0.497, 0.0016, 0.5986], ["Ga", 0.6592, 0.3304, 0.5975], ["Ga", 0.8332, 0.6644, 0.5968], ["Ga", 0.8275, 0.1637, 0.596], ["N", 0.1668, 0.6685, 0.5827], ["N", 0.3321, 0.0002, 0.5834], ["N", 0.1638, 0.1654, 0.5823], ["N", 0.3305, 0.5018, 0.5817], ["N", 0.4988, 0.8359, 0.5838], ["N", 0.4956, 0.332, 0.5822], ["N", 0.6679, 0.6692, 0.5826], ["N", 0.8303, 0.9975, 0.5824], ["N", 0.6603, 0.1652, 0.5829], ["N", 0.8281, 0.4964, 0.5824], ["N", 0.9998, 0.8316, 0.5829], ["N", 0.995, 0.3324, 0.5816], ["Ga", 0.1672, 0.6676, 0.5412], ["Ga", 0.3336, 0.9999, 0.5417], ["Ga", 0.1667, 0.1662, 0.5408], ["Ga", 0.3332, 0.5009, 0.5405], ["Ga", 0.5002, 0.8344, 0.5417], ["Ga", 0.4997, 0.3327, 0.541], ["Ga", 0.6677, 0.6679, 0.5412], ["Ga", 0.8327, 0.9995, 0.5411], ["Ga", 0.6652, 0.1664, 0.5415], ["Ga", 0.8319, 0.4993, 0.5411], ["Ga", 0.0002, 0.8327, 0.5413], ["Ga", 0.9988, 0.333, 0.5405], ["N", 0.0, 0.5, 0.5273], ["N", 0.1667, 0.8333, 0.5273], ["N", 0.0, 0.0, 0.5273], ["N", 0.1667, 0.3333, 0.5273], ["N", 0.3333, 0.6667, 0.5273], ["N", 0.3333, 0.1667, 0.5273], ["N", 0.5, 0.5, 0.5273], ["N", 0.6667, 0.8333, 0.5273], ["N", 0.5, 0.0, 0.5273], ["N", 0.6667, 0.3333, 0.5273], ["N", 0.8333, 0.6667, 0.5273], ["N", 0.8333, 0.1667, 0.5273], ["Ga", 0.0, 0.5, 0.4858], ["Ga", 0.1667, 0.8333, 0.4858], ["Ga", 0.0, 0.0, 0.4858], ["Ga", 0.1667, 0.3333, 0.4858], ["Ga", 0.3333, 0.6667, 0.4858], ["Ga", 0.3333, 0.1667, 0.4858], ["Ga", 0.5, 0.5, 0.4858], ["Ga", 0.6667, 0.8333, 0.4858], ["Ga", 0.5, 0.0, 0.4858], ["Ga", 0.6667, 0.3333, 0.4858], ["Ga", 0.8333, 0.6667, 0.4858], ["Ga", 0.8333, 0.1667, 0.4858], ["N", 0.1667, 0.6667, 0.4722], ["N", 0.3333, 1.0, 0.4722], ["N", 0.1667, 0.1667, 0.4722], ["N", 0.3333, 0.5, 0.4722], ["N", 0.5, 0.8333, 0.4722], ["N", 0.5, 0.3333, 0.4722], ["N", 0.6667, 0.6667, 0.4722], ["N", 0.8333, 1.0, 0.4722], ["N", 0.6667, 0.1667, 0.4722], ["N", 0.8333, 0.5, 0.4722], ["N", 0.0, 0.8333, 0.4722], ["N", 1.0, 0.3333, 0.4722], ["Ga", 0.1667, 0.6667, 0.4306], ["Ga", 0.3333, 1.0, 0.4306], ["Ga", 0.1667, 0.1667, 0.4306], ["Ga", 0.3333, 0.5, 0.4306], ["Ga", 0.5, 0.8333, 0.4306], ["Ga", 0.5, 0.3333, 0.4306], ["Ga", 0.6667, 0.6667, 0.4306], ["Ga", 0.8333, 1.0, 0.4306], ["Ga", 0.6667, 0.1667, 0.4306], ["Ga", 0.8333, 0.5, 0.4306], ["Ga", 0.0, 0.8333, 0.4306], ["Ga", 1.0, 0.3333, 0.4306], ["N", 0.0, 0.5, 0.417], ["N", 0.1667, 0.8333, 0.417], ["N", 0.0, 0.0, 0.417], ["N", 0.1667, 0.3333, 0.417], ["N", 0.3333, 0.6667, 0.417], ["N", 0.3333, 0.1667, 0.417], ["N", 0.5, 0.5, 0.417], ["N", 0.6667, 0.8333, 0.417], ["N", 0.5, 0.0, 0.417], ["N", 0.6667, 0.3333, 0.417], ["N", 0.8333, 0.6667, 0.417], ["N", 0.8333, 0.1667, 0.417], ["Ga", 0.0, 0.5, 0.3754], ["Ga", 0.1667, 0.8333, 0.3754], ["Ga", 0.0, 0.0, 0.3754], ["Ga", 0.1667, 0.3333, 0.3754], ["Ga", 0.3333, 0.6667, 0.3754], ["Ga", 0.3333, 0.1667, 0.3754], ["Ga", 0.5, 0.5, 0.3754], ["Ga", 0.6667, 0.8333, 0.3754], ["Ga", 0.5, 0.0, 0.3754], ["Ga", 0.6667, 0.3333, 0.3754], ["Ga", 0.8333, 0.6667, 0.3754], ["Ga", 0.8333, 0.1667, 0.3754], ["N", 0.1667, 0.6667, 0.3618], ["N", 0.3333, 1.0, 0.3618], ["N", 0.1667, 0.1667, 0.3618], ["N", 0.3333, 0.5, 0.3618], ["N", 0.5, 0.8333, 0.3618], ["N", 0.5, 0.3333, 0.3618], ["N", 0.6667, 0.6667, 0.3618], ["N", 0.8333, 1.0, 0.3618], ["N", 0.6667, 0.1667, 0.3618], ["N", 0.8333, 0.5, 0.3618], ["N", 0.0, 0.8333, 0.3618], ["N", 1.0, 0.3333, 0.3618], ["H", 0.3333, 1.0, 0.3401], ["H", 0.1667, 0.1667, 0.3401], ["H", 0.3333, 0.5, 0.3401], ["H", 0.5, 0.8333, 0.3401], ["H", 0.6667, 0.6667, 0.3401], ["H", 0.6667, 0.1667, 0.3401], ["H", 0.8333, 0.5, 0.3401], ["H", 0.0, 0.8333, 0.3401], ["H", 1.0, 0.3333, 0.3401], ["Ga", 0.0027, 0.4981, 0.9984], ["Ga", 0.1745, 0.8345, 0.0003], ["Ga", 0.0064, 0.0048, 0.9987], ["Ga", 0.1672, 0.3333, 0.9985], ["Ga", 0.3381, 0.6677, 0.0], ["Ga", 0.3347, 0.165, 0.0011], ["Ga", 0.5, 0.4967, 0.999], ["Ga", 0.6676, 0.8344, 0.9988], ["Ga", 0.504, 0.0006, 1.0], ["Ga", 0.6675, 0.3348, 0.0002], ["Ga", 0.8361, 0.6675, 0.0071], ["Ga", 0.835, 0.1659, 0.9984], ["N", 0.168, 0.6647, 0.0132], ["N", 0.3376, 0.0004, 0.0146], ["N", 0.1696, 0.1691, 0.0139], ["N", 0.3359, 0.4988, 0.0131], ["N", 0.5033, 0.8334, 0.0145], ["N", 0.5019, 0.3338, 0.0136], ["N", 0.6672, 0.6658, 0.0133], ["N", 0.8369, 0.9988, 0.0128], ["N", 0.67, 0.17, 0.0132], ["N", 0.8369, 0.5005, 0.0137], ["N", 0.0052, 0.8357, 0.0127], ["N", 0.0002, 0.3321, 0.0134], ["Ga", 0.1669, 0.6659, 0.0547], ["Ga", 0.3347, 0.0003, 0.0554], ["Ga", 0.167, 0.1679, 0.0549], ["Ga", 0.3329, 0.4993, 0.0546], ["Ga", 0.5001, 0.8333, 0.0552], ["Ga", 0.5001, 0.3335, 0.055], ["Ga", 0.6645, 0.6668, 0.0555], ["Ga", 0.8337, 0.0002, 0.0543], ["Ga", 0.6672, 0.1666, 0.0547], ["Ga", 0.8342, 0.4981, 0.0557], ["Ga", 0.0028, 0.8362, 0.0555], ["Ga", 1.0, 0.3327, 0.0545], ["N", 0.0, 0.5, 0.0688], ["N", 0.1667, 0.8333, 0.0688], ["N", 0.0, 0.0, 0.0688], ["N", 0.1667, 0.3333, 0.0688], ["N", 0.3333, 0.6667, 0.0688], ["N", 0.3333, 0.1667, 0.0688], ["N", 0.5, 0.5, 0.0688], ["N", 0.6667, 0.8333, 0.0688], ["N", 0.5, 0.0, 0.0688], ["N", 0.6667, 0.3333, 0.0688], ["N", 0.8333, 0.6667, 0.0688], ["N", 0.8333, 0.1667, 0.0688], ["Ga", 0.0, 0.5, 0.1104], ["Ga", 0.1667, 0.8333, 0.1104], ["Ga", 0.0, 0.0, 0.1104], ["Ga", 0.1667, 0.3333, 0.1104], ["Ga", 0.3333, 0.6667, 0.1104], ["Ga", 0.3333, 0.1667, 0.1104], ["Ga", 0.5, 0.5, 0.1104], ["Ga", 0.6667, 0.8333, 0.1104], ["Ga", 0.5, 0.0, 0.1104], ["Ga", 0.6667, 0.3333, 0.1104], ["Ga", 0.8333, 0.6667, 0.1104], ["Ga", 0.8333, 0.1667, 0.1104], ["N", 0.1667, 0.6667, 0.124], ["N", 0.3333, 1.0, 0.124], ["N", 0.1667, 0.1667, 0.124], ["N", 0.3333, 0.5, 0.124], ["N", 0.5, 0.8333, 0.124], ["N", 0.5, 0.3333, 0.124], ["N", 0.6667, 0.6667, 0.124], ["N", 0.8333, 1.0, 0.124], ["N", 0.6667, 0.1667, 0.124], ["N", 0.8333, 0.5, 0.124], ["N", 0.0, 0.8333, 0.124], ["N", 1.0, 0.3333, 0.124], ["Ga", 0.1667, 0.6667, 0.1655], ["Ga", 0.3333, 1.0, 0.1655], ["Ga", 0.1667, 0.1667, 0.1655], ["Ga", 0.3333, 0.5, 0.1655], ["Ga", 0.5, 0.8333, 0.1655], ["Ga", 0.5, 0.3333, 0.1655], ["Ga", 0.6667, 0.6667, 0.1655], ["Ga", 0.8333, 1.0, 0.1655], ["Ga", 0.6667, 0.1667, 0.1655], ["Ga", 0.8333, 0.5, 0.1655], ["Ga", 0.0, 0.8333, 0.1655], ["Ga", 1.0, 0.3333, 0.1655], ["N", 0.0, 0.5, 0.1791], ["N", 0.1667, 0.8333, 0.1791], ["N", 0.0, 0.0, 0.1791], ["N", 0.1667, 0.3333, 0.1791], ["N", 0.3333, 0.6667, 0.1791], ["N", 0.3333, 0.1667, 0.1791], ["N", 0.5, 0.5, 0.1791], ["N", 0.6667, 0.8333, 0.1791], ["N", 0.5, 0.0, 0.1791], ["N", 0.6667, 0.3333, 0.1791], ["N", 0.8333, 0.6667, 0.1791], ["N", 0.8333, 0.1667, 0.1791], ["Ga", 0.0, 0.5, 0.2207], ["Ga", 0.1667, 0.8333, 0.2207], ["Ga", 0.0, 0.0, 0.2207], ["Ga", 0.1667, 0.3333, 0.2207], ["Ga", 0.3333, 0.6667, 0.2207], ["Ga", 0.3333, 0.1667, 0.2207], ["Ga", 0.5, 0.5, 0.2207], ["Ga", 0.6667, 0.8333, 0.2207], ["Ga", 0.5, 0.0, 0.2207], ["Ga", 0.6667, 0.3333, 0.2207], ["Ga", 0.8333, 0.6667, 0.2207], ["Ga", 0.8333, 0.1667, 0.2207], ["N", 0.1667, 0.6667, 0.2343], ["N", 0.3333, 1.0, 0.2343], ["N", 0.1667, 0.1667, 0.2343], ["N", 0.3333, 0.5, 0.2343], ["N", 0.5, 0.8333, 0.2343], ["N", 0.5, 0.3333, 0.2343], ["N", 0.6667, 0.6667, 0.2343], ["N", 0.8333, 1.0, 0.2343], ["N", 0.6667, 0.1667, 0.2343], ["N", 0.8333, 0.5, 0.2343], ["N", 0.0, 0.8333, 0.2343], ["N", 1.0, 0.3333, 0.2343], ["H", 0.3333, 1.0, 0.256], ["H", 0.1667, 0.1667, 0.256], ["H", 0.3333, 0.5, 0.256], ["H", 0.5, 0.8333, 0.256], ["H", 0.6667, 0.6667, 0.256], ["H", 0.6667, 0.1667, 0.256], ["H", 0.8333, 0.5, 0.256], ["H", 0.0, 0.8333, 0.256], ["H", 1.0, 0.3333, 0.256], ["N", 0.7664, 0.3332, 0.7483], ["Sc", 0.5158, 0.1931, 0.6761], ["Nb", 0.7604, 0.8858, 0.8363], ["Nb", 0.5302, 0.7682, 0.7451], ["O", 0.6682, 0.6282, 0.9155], ["O", 0.9338, 0.3831, 0.7986], ["O", 0.9359, 0.6735, 0.8841], ["O", 0.8326, 0.9826, 0.9145], ["Sc", 0.8256, 0.8237, 0.6601], ["Nb", 0.801, 0.2394, 0.829], ["O", 0.6632, 0.6612, 0.6785], ["O", 0.9427, 0.2085, 0.7269], ["O", 0.0459, 0.8624, 0.9184], ["O", 0.4963, 0.6109, 0.7221], ["O", 0.8724, 0.8691, 0.8638], ["Sc", 0.1553, 0.4927, 0.9352], ["N", 0.8182, 0.1454, 0.9584], ["O", 0.0048, 0.3349, 0.6789], ["Sc", 0.8175, 0.4782, 0.8666], ["O", 0.125, 0.8747, 0.7991], ["Nb", 0.3537, 0.849, 0.9398], ["N", 0.8119, 0.078, 0.8295], ["Nb", 0.2712, 0.0478, 0.7299], ["O", 0.6821, 0.3677, 0.9611], ["O", 0.3435, 0.5399, 0.9083], ["O", 0.0783, 0.0167, 0.7294], ["Sc", 0.163, 0.5065, 0.6575], ["O", 0.1724, 0.6751, 0.6799], ["O", 0.6472, 0.4605, 0.8452], ["O", 0.3339, 0.6656, 0.6364], ["O", 0.1378, 0.6342, 0.7869], ["O", 0.4968, 0.2256, 0.7248], ["O", 0.3904, 0.0733, 0.7655], ["Sc", 0.3214, 0.3325, 0.6558], ["O", 0.1984, 0.7013, 0.86], ["Sc", 0.0978, 0.5517, 0.8286], ["N", 0.497, 0.5055, 0.6343], ["Sc", 0.7338, 0.6729, 0.7742], ["Nb", 0.322, 0.855, 0.6655], ["O", 0.408, 0.8556, 0.8081], ["Nb", 0.2012, 0.044, 0.9346], ["O", 0.157, 0.3356, 0.633], ["Sc", 0.2787, 0.8543, 0.7772], ["N", 0.816, 0.1554, 0.6356], ["O", 0.8076, 0.8032, 0.7422], ["O", 0.2047, 0.8497, 0.9616], ["Nb", 0.6424, 0.4989, 0.6542], ["N", 0.1793, 0.8418, 0.6386], ["Nb", 0.97, 0.5091, 0.7678], ["N", 0.4993, 0.3702, 0.6823], ["N", 0.1909, 0.8643, 0.7377], ["O", 0.0394, 0.0225, 0.96], ["Nb", 0.1324, 0.7916, 0.8881], ["O", 0.483, 0.8341, 0.6812], ["O", 0.6052, 0.4583, 0.7546], ["Nb", 0.6838, 0.9874, 0.9356], ["Nb", 0.5445, 0.2791, 0.8325], ["Nb", 0.4769, 0.4234, 0.7221], ["N", 0.3009, 0.3054, 0.7331], ["Nb", 0.9987, 0.8101, 0.8272], ["O", 0.3153, 0.1642, 0.6362], ["Sc", 0.3567, 0.6774, 0.8803], ["O", 0.8996, 0.6317, 0.7619], ["O", 0.1649, 0.1548, 0.9129], ["N", 0.5593, 0.7072, 0.7821], ["O", 0.9934, 0.9939, 0.6353], ["N", 0.5629, 0.7757, 0.8467], ["Nb", 0.4925, 0.6661, 0.937], ["Nb", 0.4976, 0.1445, 0.8927], ["Sc", 0.9836, 0.799, 0.7296], ["N", 0.5054, 0.9768, 0.9605], ["O", 0.7028, 0.1935, 0.6872], ["Sc", 0.0094, 0.1708, 0.9339], ["O", 0.9414, 0.3971, 0.8524], ["Sc", 0.1465, 0.3147, 0.7107], ["O", 0.6691, 0.9484, 0.7354], ["O", 0.1987, 0.6825, 0.9119], ["N", 0.4984, 0.8172, 0.9129], ["Sc", 0.9854, 0.1629, 0.6555], ["O", 0.1535, 0.1815, 0.68], ["N", 0.3212, 0.0061, 0.6876], ["O", 0.489, 0.9975, 0.6397], ["O", 0.3723, 0.7714, 0.7508], ["O", 0.9913, 0.483, 0.9596], ["N", 0.322, 0.9737, 0.9082], ["Sc", 0.4873, 0.6647, 0.6655], ["O", 0.6487, 0.1334, 0.9128], ["Sc", 0.6639, 0.9998, 0.6619], ["N", 0.6669, 0.2331, 0.8574], ["Sc", 0.1566, 0.004, 0.6608], ["O", 0.1331, 0.9046, 0.8578], ["Nb", 0.6185, 0.4421, 0.9305], ["O", 0.5162, 0.5032, 0.9594], ["N", 0.8371, 0.8112, 0.8087], ["Sc", 0.863, 0.9997, 0.7254], ["O", 0.2997, 0.4771, 0.6816], ["O", 0.1506, 0.3346, 0.9599], ["N", 0.8712, 0.4916, 0.6878], ["O", 0.2885, 0.5609, 0.8308], ["O", 0.6505, 0.228, 0.8014], ["Nb", 0.5643, 0.2634, 0.7651], ["Nb", 0.4458, 0.7144, 0.814], ["O", 0.0368, 0.476, 0.7338], ["Sc", 0.8304, 0.3341, 0.6532], ["N", 0.6512, 0.3345, 0.6387], ["Nb", 0.9834, 0.6585, 0.6655], ["N", 0.4823, 0.2836, 0.9111], ["O", 0.4759, 0.3028, 0.7962], ["O", 0.6586, 0.8331, 0.6375], ["O", 0.3292, 0.1518, 0.9626], ["N", 0.8371, 0.6554, 0.6376], ["O", 0.9449, 0.6211, 0.8288], ["N", 0.3428, 0.6641, 0.9596], ["N", 0.987, 0.8132, 0.6844], ["O", 0.7691, 0.4404, 0.9095], ["Nb", 0.856, 0.3262, 0.7156], ["O", 0.9999, 0.5062, 0.6341], ["Sc", 0.8537, 0.8075, 0.9045], ["Sc", 0.8307, 0.3251, 0.9352], ["O", 0.9937, 0.3303, 0.9156], ["O", 0.404, 0.161, 0.8574], ["O", 0.8343, 0.9953, 0.6822], ["N", 0.6501, 0.8209, 0.9588]]}, "definitions": "The barrier for holes is the channel's valence edge less the insulator's, and that for electrons is the insulator's conduction edge less the channel's. By our own rule, the glass's valence edge passes over one filled level for every 20 anions, which in oxides usually puts it 0.2 to 0.7 eV under the highest, and with nitrogen can put it further. Its conduction edge passes over up to as many empty levels that are spread over fewer than ten atoms.", "notes_on_the_results": {"known_limit": "Against 12 measured cases on GaN and SiC, ten of this method's conduction edges were within about 0.8 eV, as often high as low. MgO's was about 3 eV too low, and that of an oxide of Al and Ti 1.5 eV too high. So a change in the barrier for electrons between insulators was no better than predicting none. "}, "run_times": ["r²SCAN and HSE06 on the channel's crystal (4 atoms): 11 s on 16 vCPUs (Intel Xeon).", "melt, quench and vibrations of the glass with PET-MAD, 6 runs (104 atoms): 2,026 to 2,110 s each on 4 vCPUs (AMD EPYC).", "r²SCAN relaxation of the glass in the DFT code, 6 runs (104 atoms): 178 to 397 s each on 16 vCPUs (AMD EPYC, Intel Xeon).", "levels of the glass in the DFT code, once with HSE06 and twice with dielectric-dependent PBE0, 6 runs (104 atoms): 234 to 403 s each on 16 vCPUs (AMD EPYC, Intel Xeon).", "melt and quench of the insulator on the channel with PET-MAD, 10 runs (291 atoms): 826 to 1,740 s each on 16 vCPUs (AMD EPYC, Intel Xeon).", "r²SCAN relaxation of the stack in the DFT code, 10 runs (381 atoms): 379 to 736 s each on 16 vCPUs (AMD EPYC, Intel Xeon)."]}